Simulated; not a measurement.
{"formula": "ZnIn2SeS3", "space_group": "P2/m", "property": "one free layer's structure and bands, and the energy to peel it off the crystal", "method": {"name": "r²SCAN+rVV10, with HSE06 for the gap that is marked so", "program": "dft", "known_error": "In our tests its exfoliation energies lay within the wide scatter of measurements for three crystals and 35% under the one measurement for a fourth, the gaps of 11 monolayers were on average a fifth narrower than tunnelling spectra give on a substrate (which itself narrows them), and the ionisation energies of three dichalcogenides were within 0.15 eV of the usual values on a substrate, so that with the narrow gaps their affinities came out 0.4 to 0.6 eV too large, while wide-gap BN's ionisation energy was 1.5 eV too small. Those tests were all without HSE06."}, "notes": ["The layer's values leave out spin–orbit coupling.", "The shortest contact between the crystal's layers is S–S.", "The layer was relaxed with about 14 Å of vacuum between its images, keeping its symmetry, and wasn't tested for distortions or unstable vibrations. Its cell is converged to about 0.3% by its stress, with any steps made between relaxations in fixed cells.", "The space group and the ground state are the bulk crystal's, as are the sizes of the errors in the later notes, though their warnings about the method hold for the layer too.", "The remaining notes are on the crystal's structure and ground state.", "The gap in r²SCAN+rVV10 is typically 20 to 30% too narrow, by our tests."], "caution": "Some of these results are doubtful; see the notes after them.", "values": {"exfoliation_energy_meV_per_Å2": 17.6, "exfoliation_energy_meV_per_atom": 33, "layer_band_gap_eV": 1.84, "layer_gap_is_direct": null, "layer_least_direct_gap_eV": 1.9, "layer_least_direct_gap_at": "Γ", "layer_band_gap_hse06_eV": 2.4, "layer_ionisation_energy_eV": 6.52, "layer_electron_affinity_eV": 4.68, "layer_magnetic_order": "none", "layer_thickness_between_outermost_nuclei_Å": 9.56, "layer_strain_when_freed_percent": {"least": -0.3, "greatest": -0.2}, "layer_spacing_in_the_crystal_Å": 12.55, "shortest_contact_between_layers_Å": 3.77}, "structure": {"free_layer": {"layer_group_in_its_standard_setting": "p2/m11", "cell": {"a": 3.904, "b": 6.749, "gamma": 90.0}, "columns": ["element", "x", "y", "height_Å"], "atoms": [["Zn", 0.0, 0.3315, -3.723], ["Zn", 0.0, 0.6685, 3.723], ["In", 0.5, 0.8272, -3.912], ["In", 0.0, 0.0, 0.0], ["In", 0.5, 0.5, 0.0], ["In", 0.5, 0.1728, 3.912], ["Se", 0.5, 0.4757, -4.779], ["Se", 0.5, 0.5243, 4.779], ["S", 0.0, 0.0154, -4.69], ["S", 0.5, 0.8344, -1.372], ["S", 0.0, 0.332, -1.367], ["S", 0.0, 0.668, 1.367], ["S", 0.5, 0.1656, 1.372], ["S", 0.0, 0.9846, 4.69]], "relaxed_in": "r²SCAN+rVV10"}, "bulk_crystal": {"cell": {"a": 6.767, "b": 3.913, "c": 12.746, "beta": 99.95}, "sites": [["Zn", "2m", 0.235, 0, 0.7049], ["In", "1a", 0, 0, 0], ["In", "1e", 0.5, 0.5, 0], ["In", "2n", 0.2733, 0.5, 0.3124], ["Se", "2n", 0.3521, 0.5, 0.6216], ["S", "2m", 0.1041, 0, 0.3719], ["S", "2m", 0.2969, 0, 0.8918], ["S", "2n", 0.2013, 0.5, 0.1094]], "relaxed_in": "r²SCAN+rVV10", "starting_structure": "a calculated one, made by putting other elements into a structure from the Materials Project or the Crystallography Open Database and relaxing it with the learned potential PET-OMat"}}, "ground_state": {"method": "r²SCAN+rVV10", "program": "dft", "energy_above_hull_meV_per_atom": 13, "magnetic_order": "none"}, "notes_on_the_results": {"notes": ["The layer's gap comes out indirect, with its valence top at Γ and its conduction bottom at S, but by under 0.1 eV, too little for the method to settle.", "In HSE06, by the DFT code, at the same positions and without spin–orbit coupling, the layer's gap is 2.40 eV, direct or nearly so. The crystal's gap in HSE06 is 2.14 eV."]}, "run_times": {"this_property": ["r²SCAN+rVV10 single point, 9 runs (14 atoms): from 17 s to 32 s (both of those: 72 k-points) on 4 vCPUs, summing to 3.4 min.", "r²SCAN+rVV10 single point (14 atoms, 72 k-points): 9 s on 16 vCPUs (AMD EPYC).", "r²SCAN+rVV10 relaxation in a fixed cell, 4 runs (14 atoms, 24 k-points, cell with vacuum, 5 steps): 11 to 14 s each on 16 vCPUs (AMD EPYC), summing to 51 s.", "r²SCAN+rVV10 single point with band energies, 2 runs (14 atoms, 24 k-points, cell with vacuum): 11 s (bands at 20 k-points) and 17 s (bands at 60 k-points) on 16 vCPUs (AMD EPYC).", "HSE06 single point with band energies (14 atoms, 18 k-points, bands at 1 k-point, cell with vacuum): 28 s on 32 vCPUs (AMD EPYC).", "HSE06 single point with band energies (14 atoms, 30 k-points, bands at 2 k-points): 32 s on 16 vCPUs (AMD EPYC).", "Together these used 61 vCPU-minutes."]}}